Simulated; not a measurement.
{"subject": "Diffusion of one Os adatom on Rh(100)", "series": ["Adatoms on Rh(100), in which the adatom changes", "Os adatoms on metals' fcc (100) faces, in which the substrate's metal changes"], "substrate": "The cell has Rh₈₀ and one adatom, in 10.71 × 10.71 Å at 90°, and is 23.1 Å high. It was cut from the fcc crystal (a = 3.788 Å in r²SCAN+rVV10), with close-packed rows along x, and its lowest 32 atoms are held. The clean slab was relaxed in each semilocal method, also from one random shake, which found nothing lower by over 0.02 eV. No other reconstruction was tried, whatever the real face does.", "method": {"r²SCAN+rVV10": "Plane-wave PAW in the DFT code, with a cutoff of 570 eV (the middle of a smooth one), 3 × 3 k-points centred on Γ, Gaussian smearing of 0.15 eV extrapolated to zero, and a dipole correction. Spin is collinear, with a free moment. Each site and saddle is converged to 0.03 eV/Å on DFT's own forces, and each saddle's DFT curvature along its path is negative or nearly zero, unless a doubt says otherwise. Forces had an SCF tolerance of 1e-6 eV an atom, which is looser than the default. Each energy had the default, and the program's search for lower electronic states.", "PBEsol": "Converged in the same way at its own lattice constant (-0.2%), with a cutoff of 420 eV. Its points began at r²SCAN+rVV10's, and it had no search of its own for other sites or paths.", "RPBE": "Converged in the same way at its own lattice constant (+1.7%), with a cutoff of 420 eV. Its points began at r²SCAN+rVV10's, and it had no search of its own for other sites or paths.", "search": "The learned potential PET-MAD-S v1.6.0, corrected to this case's 20 r²SCAN+rVV10 points, proposed the structures. From 5 unlike places it found 1 site and traced 1 path between sites, and 2 exchanges with one surface atom, of which DFT followed the lowest if it came within about 0.6 eV of the hops. Every energy here is DFT's, but which sites a saddle joins, and the stability of each point in other directions, rest on that corrected potential.", "left_out": "The energies have no zero-point or thermal part, and no spin–orbit coupling. The cell is neutral, and the surface has no defects but those named."}, "known_errors": ["Against 87 measured barriers on flat faces, mostly of metals, r²SCAN+rVV10's median error is 26% (0.08 eV), more often too high than too low, which misses our mark of 20%. Between cases that share an adatom or a substrate and differ by over 0.1 eV, it has the right order in 169 of 186 pairs, with a mean error of 47% of the mean difference. The measurements have errors too, and those of different laboratories sometimes differ severalfold. On the 67 that all three have, the median errors are 25% in r²SCAN+rVV10, 26% in PBEsol and 19% in RPBE.", "Against 26 measured adsorption energies of metal atoms, nearly all on metals, r²SCAN+rVV10's median error is 26% (0.53 eV; always guessing the measured median gives 15%), and it binds too strongly in 21. That misses our mark of 10%.", "A harder search from other starts, begun on another potential, was made for 24 random cases of this sort. It changed none of 31 barriers by over 0.03 eV, and 2 more had a value in only one of the searches. Rearranged structures are only met by chance, and it met one over 0.1 eV below the usual search's lowest in 1 of those cases. In one its lowest site was 1.6 eV (20%) higher.", "In 15 random cases on flat metals, two more layers with a finer k-mesh and more vacuum changed barriers by a mean of 0.01 eV (2% of their mean size) and at most 0.03 eV, and adsorption energies by a mean of 0.04 eV (1% or less of their mean size) and at most 0.14 eV. In 1 case the larger cell gave no barrier. In one more the two cells' lowest sites were unlike structures, 2.8 eV apart.", "In 11 random cases on flat metals, a wider cell changed barriers by a mean of 0.01 eV (3% of their mean size) and at most 0.07 eV, and adsorption energies by a mean of 0.04 eV (1% of their mean size) and at most 0.11 eV. In one more the two cells' lowest sites were unlike structures, 1.1 eV apart."], "meanings": "An adsorption energy is from the clean slab and the free atom, and is negative where the atom binds. A barrier for hopping is the highest saddle on the lowest route that was found from the adatom's lowest site to a copy of it, less that site's energy. A structure counts as rearranged, and not as a site, if an atom of the slab has left its place, or if the adatom lies over 2 Å below where it would touch the slab from above (by covalent radii). In an exchange the adatom takes a surface atom's place, and that atom becomes the adatom. Its barrier also counts from the lowest site.", "doubts": ["Some of these results are doubtful; see the notes after them."], "energies_eV": {"barrier for hopping, in the easiest direction": {"r²SCAN+rVV10": 1.379, "PBEsol": 1.467, "RPBE": 1.311}, "barrier for exchange with a surface atom": {"r²SCAN+rVV10": 0.73, "PBEsol": 0.718, "RPBE": 0.591}, "adsorption energy": {"r²SCAN+rVV10": -6.571, "PBEsol": -7.299, "RPBE": -5.723}}, "agreement_between_methods": ["The barrier for hopping spans 0.156 eV among these 3 methods, or 11% of their mean size.", "The adsorption energy spans 1.576 eV among these 3 methods, or 24% of their mean size.", "Of the easiest hop and exchange, exchange is lower in r²SCAN+rVV10, PBEsol and RPBE.", "They agree on the sign of each energy that more than one of them gives."], "rates_per_second": {"about": "At 25, 100, 250 and 400 °C, for crossing one copy of that saddle from the site that its barrier counts from, by transition-state theory with no tunnelling or recrossing. Every method takes r²SCAN+rVV10's prefactors, which treat the adatom alone, on a held slab, as a quantum harmonic oscillator. The prefactors haven't been checked against measurements, and an error of 0.1 eV in a barrier changes a rate 49-fold at 25 °C and 5.6-fold at 400 °C.", "hopping, in the easiest direction": {"prefactor": "2.6e12, 2.6e12, 2.6e12, 2.6e12 (from vibrations of 3.3, 3.3 and 4.0 THz at the site, and 3.8 and 4.4 THz across the saddle)", "r²SCAN+rVV10": "1.3e-11, 6.1e-7, 1.3e-1, 1.2e2", "PBEsol": "4.1e-13, 3.9e-8, 1.9e-2, 2.7e1", "RPBE": "1.8e-10, 5.0e-6, 6.0e-1, 3.9e2", "fastest_over_slowest": "4.3e2, 1.3e2, 32, 15"}, "exchange with a surface atom": {"prefactor": "2.6e12, 2.6e12, 2.6e12, 2.6e12 (assumed to be that for hopping in the easiest direction, so these rates may be tenfold off or more)", "r²SCAN+rVV10": "1.2e0, 3.5e2, 2.4e5, 8.8e6", "PBEsol": "1.9e0, 5.1e2, 3.1e5, 1.1e7", "RPBE": "2.6e2, 2.7e4, 5.2e6, 9.6e7", "fastest_over_slowest": "2.2e2, 75, 22, 11"}}, "routes_in_r²SCAN+rVV10": {"barrier for hopping, in the easiest direction": "Routes of this height span the whole plane. On the corrected potential one of them has 1 move, of 2.7 Å, and advances by (0.0, 2.7) Å.", "barrier for exchange with a surface atom": "On the corrected potential the Rh atom that is pushed out ends 3.6 Å from where the adatom was."}, "sites_and_saddles_in_r²SCAN+rVV10": {"lowest site": {"place": "a fourfold hollow", "nearest_neighbours_A": "4 Rh at 2.41", "height_over_the_clean_slab's_outermost_atom_A": 1.51, "most_displaced_atom_of_the_slab": "Rh, by 0.13 Å", "adatom's_Bader_charge_e": 0.1, "adatom's_Hirshfeld_moment_muB": 1.25, "cell's_moment_muB": 2.12, "change_in_the_work_function_eV": -0.2, "atoms_around_the_adatom_A": "Os 0.00 0.00 0.00; Rh 1.39 1.39 -1.40; Rh -1.39 1.39 -1.40; Rh 1.39 -1.39 -1.40; Rh -1.39 -1.39 -1.40; Rh 0.00 0.00 -3.31"}, "saddle of the hop": {"energy_over_the_lowest_site_eV": 1.379, "place": "a bridge", "nearest_neighbours_A": "2 Rh at 2.30", "height_over_the_clean_slab's_outermost_atom_A": 1.76, "most_displaced_atom_of_the_slab": "Rh, by 0.18 Å", "adatom's_Bader_charge_e": 0.1, "adatom's_Hirshfeld_moment_muB": 2.29, "cell's_moment_muB": 4.18, "change_in_the_work_function_eV": -0.28, "adatom's_rough_share_of_the_motion_along_the_path": 0.94, "atoms_around_the_adatom_A": "Os 0.00 0.00 0.00; Rh 1.52 0.00 -1.72; Rh -1.52 0.00 -1.72; Rh 1.35 -2.67 -1.73; Rh -1.35 -2.67 -1.73; Rh -1.35 2.68 -1.73; Rh 1.35 2.68 -1.73; Rh 0.00 -1.34 -3.54; Rh 0.00 1.34 -3.54"}, "saddle of the exchange": {"energy_over_the_lowest_site_eV": 0.73, "nearest_neighbours_A": "1 Rh at 2.30, 2 Rh at 2.33, 1 Rh at 2.42, 1 Rh at 2.44", "height_over_the_clean_slab's_outermost_atom_A": 0.52, "most_displaced_atom_of_the_slab": "Rh, by 1.01 Å, with its neighbours 1 Os at 2.30, 2 Rh at 2.44, 1 Rh at 2.68 Å", "adatom's_Bader_charge_e": 0.12, "adatom's_Hirshfeld_moment_muB": 0.0, "change_in_the_work_function_eV": 0.09, "adatom's_rough_share_of_the_motion_along_the_path": 0.4, "atoms_around_the_adatom_A": "Os 0.00 0.00 0.00; Rh 1.62 -1.62 0.15; Rh 1.37 1.87 -0.23; Rh -1.87 -1.37 -0.23; Rh -1.70 1.69 -0.37; Rh -0.26 0.25 -2.41; Rh 2.39 0.27 -2.25; Rh -0.27 -2.40 -2.25; Rh -0.25 2.90 -2.30; Rh -2.91 0.24 -2.30; Rh 3.90 -1.06 -0.50; Rh 1.06 -3.90 -0.50; Rh 2.40 -2.41 -2.29"}, "end of the exchange": {"nearest_neighbours_A": "1 Rh at 2.41, 1 Rh at 2.58, 2 Rh at 2.60, 2 Rh at 2.61, 1 Rh at 2.64, 2 Rh at 2.69", "height_over_the_clean_slab's_outermost_atom_A": -0.01, "most_displaced_atom_of_the_slab": "Rh, by 2.41 Å, with its neighbours 1 Os at 2.41, 2 Rh at 2.55, 1 Rh at 2.62 Å", "place": "in the place of the atom that it pushed out", "adatom's_Bader_charge_e": 0.19, "adatom's_Hirshfeld_moment_muB": 0.0, "change_in_the_work_function_eV": -0.3, "atoms_around_the_adatom_A": "Os 0.00 0.00 0.00; Rh -1.21 1.21 1.70; Rh -1.32 1.32 -1.78; Rh -1.32 -1.35 -1.80; Rh 1.35 1.32 -1.80; Rh 0.02 -2.61 0.03; Rh 2.61 -0.02 0.03; Rh 1.35 -1.35 -1.82; Rh -2.69 -0.04 0.04; Rh 0.04 2.69 0.04; Rh 0.01 -0.01 -3.72; Rh -2.66 2.66 0.08; Rh -2.68 -2.69 0.02; Rh 2.69 2.69 0.02; Rh 2.69 -2.69 0.02"}}, "clean_surface": {"work_function_eV": {"r²SCAN+rVV10": 5.21, "PBEsol": 5.24, "RPBE": 4.9}, "top_layer's_d_band_centre_from_the_Fermi_level_eV": {"r²SCAN+rVV10": {"Rh": -1.83}}}, "free_atom": {"moment_muB": {"r²SCAN+rVV10": 4.0, "PBEsol": 4.0, "RPBE": 4.0}}, "notes_on_the_results": {"doubts": ["For the clean slab, the program warned in r²SCAN+rVV10 that it couldn't rule out a lower magnetic state.", "For the saddle of the hop, saddle of the exchange and end of the exchange, the program warned in r²SCAN+rVV10 that it couldn't confirm the electronic state as the lowest."]}, "run_times": ["r²SCAN+rVV10 relaxation of a bulk metal in the DFT code (1 atoms): 9 s on 8 vCPUs (AMD EPYC).", "r²SCAN+rVV10 relaxation of a clean slab (80 atoms): 1,579 s on 16 vCPUs (AMD EPYC).", "search for sites and paths on the learned potential PET-MAD-S v1.6.0 (81 atoms): 182 s on 8 vCPUs (Intel Xeon).", "r²SCAN+rVV10 single points that steer the search in the DFT code, 3 runs (81 atoms): 33 to 46 s each on one H100.", "search for sites and paths on the learned potential PET-MAD-S v1.6.0, corrected to the DFT points so far, 2 runs (81 atoms): 223 to 262 s each on 8 vCPUs (AMD EPYC).", "r²SCAN+rVV10 points that settle a minimum, and its search for lower states, in the DFT code, 2 runs (81 atoms): 129 to 235 s each on one H100.", "r²SCAN+rVV10 points that settle a saddle, and its search for lower states, in the DFT code, 2 runs (81 atoms): 173 to 290 s each on one H100.", "r²SCAN+rVV10 single point of a clean slab, with the search for lower states, in the DFT code (80 atoms): 2,273 s on 16 vCPUs (AMD EPYC).", "r²SCAN+rVV10 states of a free atom in the DFT code (1 atoms): 363 s on 8 vCPUs (AMD EPYC).", "r²SCAN+rVV10 single points for the adatom's vibrations in the DFT code, 2 runs (81 atoms): 63 to 64 s each on one H100.", "PBEsol relaxation of a bulk metal in the DFT code (1 atoms): 8 s on 8 vCPUs (AMD EPYC).", "PBEsol relaxation of a clean slab, 2 runs (80 atoms): 23 to 301 s each on 16 vCPUs (AMD EPYC).", "PBEsol single point of a clean slab, with the search for lower states, in the DFT code (80 atoms): 259 s on 16 vCPUs (AMD EPYC).", "PBEsol states of a free atom in the DFT code (1 atoms): 23 s on 8 vCPUs (AMD EPYC).", "PBEsol points that settle a minimum, and its search for lower states, in the DFT code (81 atoms): 35 s on one H100.", "PBEsol points that settle a saddle, and its search for lower states, in the DFT code, 2 runs (81 atoms): 47 to 56 s each on one H100.", "RPBE relaxation of a bulk metal in the DFT code (1 atoms): 8 s on 8 vCPUs (AMD EPYC).", "RPBE relaxation of a clean slab, 2 runs (80 atoms): 21 to 274 s each on 16 vCPUs (AMD EPYC).", "RPBE single point of a clean slab, with the search for lower states, in the DFT code (80 atoms): 300 s on 16 vCPUs (AMD EPYC).", "RPBE states of a free atom in the DFT code (1 atoms): 55 s on 8 vCPUs (AMD EPYC).", "RPBE points that settle a minimum, and its search for lower states, in the DFT code (81 atoms): 37 s on one H100.", "RPBE points that settle a saddle, and its search for lower states, in the DFT code, 2 runs (81 atoms): 43 to 91 s each on one H100."]}